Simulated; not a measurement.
{"film": "amorphous SnO₂", "defect": "one added H", "series": "Added H atoms in amorphous SnO₂, from site to site", "method": "Plane-wave PAW DFT in our DFT code, at the one k-point (¼, ¼, ¼) and at the film's own fixed lattice. r²SCAN found the structures, with the middle of a smooth cutoff at 330 eV in the searches and then at 540 eV. HSE06, DD-PBE0 and HISS are single points at those structures, at 510 eV. DD-PBE0 has 1/ε∞ = 0.259 of exact exchange, by the film's calculated ε∞, and HISS is a double range-separated hybrid. An even number of electrons was relaxed without spin, and then tested for a lower magnetic state in r²SCAN, but in the hybrids only at saddles with a narrow gap. \"HSE06, relaxed\" is no single point, but has each structure converged again in HSE06. At each charge DFT relaxed starting structures about the site, and for a full shell that stayed there a learned potential proposed more. The lowest form at the site was taken, which needn't be the lowest in the cell. Where hops were searched, it then settled, step by step, into any lower minimum that it reaches with its electrons kept, either over less than 0.2 eV or, if that minimum is no hop away, by a way no higher than its lowest hop. Values are for the settled form unless they say otherwise. H was searched throughout one sphere, of radius 3.5 Å about an O, so its forms lie at different places. At +1 it's a hydroxyl. At −1 it was searched as H⁻ on metal, and separately as a hydroxyl beside two electrons that metals trap within 4.2 Å of the H, and a level takes the lower of those in each method unless it says otherwise. That second search mostly began by drawing two metals together as the O between them made way, or by making room for a lone pair on any Sn, Sb or Ge. It had no learned potential, hops or settling, so how fast its form arises is unknown, and charge 0 wasn't started from it. A hop moves an O or H by over 1.5 Å to another site, or changes what an H is bonded to. It keeps any trapped electrons at every minimum and saddle on its way, and in r²SCAN has a barrier back of at least 0.15 eV. Its barrier is r²SCAN's highest saddle over the start, with no zero-point energy or correction for images. Where it has several, those within 0.1 eV of that one were tested too, and some lower ones, as where its prefactor is large. Its rate adds the waiting time over any of them that lengthens the wait by a quarter or more in some method. An untested one may still be the slowest. A rate is along that one way, and counts no time in any minimum but the start. A hop's end may fall further. A single hop may be undone, so these aren't the activation energies of diffusion. Climbing-image nudged elastic bands (NEBs) ran towards the likeliest neighbouring minima. A saddle was sought at each hump, and any that converged was relaxed down both sides, until saddles, or NEBs with no hump, joined the two ends, or a few rounds had run. The lowest hops found are given, with each sort of end in turn. Rates are from harmonic transition-state theory with quantum modes and no thermal expansion, times Skodje and Truhlar's tunnelling factor for a parabolic barrier. A prefactor is one saddle's rate divided by exp(−barrier/kT), so it includes the zero-point energy, which the barrier leaves out. Every method's rate has r²SCAN's prefactor, in which any other mode within 15 cm⁻¹ of zero counts as 15. The modes are the whole cell's, at the lower cutoff. Structures and charges are r²SCAN's. A metal counts as bonded to O and to H within 2.6 and 2.35 Å for Sn. A bond to O is broken or made if it passes that by 0.15 Å on both sides. Coordinates are in Å from the O, the vacant site, the H or the middle of two H.", "film's_making": "The film is modelled by 6 cubic and periodic cells of 156 atoms, with no surface and no hydrogen of their own. They're fully oxidised (Sn at +4), so no cation dopes them, and they have no carriers. A learned potential cooled each from a melt, at 30 K/ps from 1,900 to 700 K, at no pressure. r²SCAN relaxed the cells to zero pressure, though a cube keeps a shear stress, mostly of 1 to 2 GPa, and aged them: it put a vacancy (neutral, and +2) or a proton at each O, or a hydride beside each metal atom, relaxed, undid that and relaxed again, and kept forms that were over 0.04 eV lower with no O–O or metal–metal bond. A wider search can still find lower ones. A sputtered or ALD film isn't made so, and its structure may differ.", "known_errors": "A random sample of defects was repeated, across some tens of amorphous oxides of In or Sn with various other cations. At the same structures, 55 r²SCAN barriers differed in VASP by 0.04 eV (root mean square; 5% of their mean). Against the RPA at the same structures, 227 barriers differed by 14% of their mean in r²SCAN, 8% in HSE06, 7% in DD-PBE0 and 18% in HISS (root mean squares). On average r²SCAN's were 7% lower, and HISS's 7% higher. The following tests are of the same methods in amorphous In–Ga–Zn oxides, and not in this film. At 34 sites r²SCAN's search was repeated with twice the effort and another seed. Of their 50 lowest barriers, 37 stayed within 0.05 eV. The rest moved by a median of 24%, and three several-fold, mostly as the defect began in another form. At the full cutoff and with opposite finite differences, 12 hops' r²SCAN prefactors moved by 0.08 of a decade (root mean square; 20%), but the harmonic approximation itself wasn't tested. Converged again in cells eight times as large, in r²SCAN at the lower cutoff, 61 barriers moved by 0.10 eV (root mean square; 12% of their mean), and most where the defect rearranges the film widely. Nine more had saddles whose filled level lay over r²SCAN's conduction edge or within 0.3 eV of it, and at least four of those ionised. Even with their electrons kept at the defect, the nine fell by 25% on average (17% in HSE06 at those structures), and two by over 75%. ", "lab_check": "Nothing that this method gives for defects in this film has been checked against measurements. Against six measured amorphous oxides with Sn or Mg, HSE06's gaps were on average 31% too narrow, and HISS's and DD-PBE0's 12 and 15% off (root mean squares). What follows is of the same method in oxides of In, Ga and Zn alone. We found no measurement of single hops in a film, or of H⁻'s, so only H⁺'s long-range diffusion was tested. For H⁺ in crystalline In₂O₃, HSE06's diffusivity at 450 °C was 6 times the measured one, within our bar of 30 times, but its activation energy was 44% (0.21 eV) too high, which misses our bar of 25%. In amorphous InGaZnO₄, HSE06's diffusivity (a geometric mean of eight cells) was off from four measured ones by a factor of 12 (from the logarithms' root mean square), within the bar of 30, being about 12 times too low at 100 °C and 19 times too high at 400. Its activation energy was 54% (0.44 eV) over the slope through those four, which misses the bar of 25%, and the other methods' were 46 to 68% over. The search was widened after the first comparison, in which HSE06 had a factor of 14 and 61%. The four are from one study, by way of a later paper's figure, of films rich in H whose ratio we took to be 1:1:1, and don't lie on one line: deuterium's slope up to 200 °C is 0.89 eV, and H's from 300 °C is 1.29. In crystalline ZnO, where we set no bar as measured slopes disagree, HSE06's diffusivity at 300 °C was about 85 times two measured ones, which traps may lower. Models of films' anneals and transistors' drift that were built on like calculations have missed their tests against measurements.", "cell": {"atoms": "Sn52 O104", "side_Å": 12.63, "film's_density_g/cm³": 6.41}, "site": "cell 2, site 153, an O that was chosen at random, apart from its cell's others", "charges": [{"charge": "+1", "start": {"hydrogen_is": "a hydroxyl", "hydrogen": [{"nearest_O_Å": 0.976, "next_O_Å": 2.34, "between_those_O_Å": 2.99, "nearest_O's_metals": "Sn at 2.10 Å (5 O), Sn at 2.14 Å (6 O)", "Bader_charge_e": 0.63}]}, "search": "16 relaxations at neighbouring places, 32 NEBs and 34 saddles", "hops": [{"hop": "the proton moves to another O", "saddles_on_the_way": 1, "H_moves_Å": [1.72], "film's_change": {"furthest_move": "O by 0.50 Å", "bonds_made": "1 Sn–O"}, "saddle": {"its_unstable_mode_moves_most": "H", "hydrogen": [{"nearest_O_Å": 1.219, "next_O_Å": 1.28, "between_those_O_Å": 2.45, "nearest_O's_metals": "Sn at 2.05 Å (5 O), Sn at 2.13 Å (6 O)", "Bader_charge_e": 0.62}], "atoms_within_3.5_Å_of_the_moving_H_xyz": "H 0.00 0.00 0.00; O -0.84 -0.70 0.53; O 0.47 0.90 -0.78; Sn -1.30 0.88 -1.74; O -1.75 1.88 0.28; Sn -1.91 0.55 1.75; O -1.61 -1.13 -1.95; O 2.50 -0.50 1.10; O 1.67 -1.33 -2.11; Sn -1.74 -2.46 -0.24; Sn 1.91 2.46 -0.73; O -0.56 0.20 3.24; Sn 3.01 -1.37 -0.68", "imaginary_wavenumber_cm⁻¹": 1166}, "end": {"hydrogen_is": "a hydroxyl", "hydrogen": [{"nearest_O_Å": 0.978, "next_O_Å": 2.12, "between_those_O_Å": 3.01, "nearest_O's_metals": "Sn at 2.07 Å (7 O), Sn at 2.15 Å (6 O)", "Bader_charge_e": 0.62}]}, "end_over_the_start_eV": {"r²SCAN": -0.45, "HSE06": -0.48, "DD-PBE0": -0.48, "HISS": -0.49, "HSE06, relaxed": -0.47}, "barrier_eV": {"r²SCAN": 0.31, "HSE06": 0.38, "DD-PBE0": 0.39, "HISS": 0.53, "HSE06, relaxed": 0.38}, "barrier's_range_across_methods": {"eV": 0.22, "percent_of_their_mean": 56}, "zero-point_change_eV": -0.12, "rates": {"100 °C": {"prefactor_THz": 95.0, "log10_of_the_rate_per_second": {"r²SCAN": 9.9, "HSE06": 8.9, "DD-PBE0": 8.7, "HISS": 6.9, "HSE06, relaxed": 8.8}, "range_in_decades": 3.0, "H's_rate_over_D's": 5.6}, "250 °C": {"prefactor_THz": 20.0, "log10_of_the_rate_per_second": {"r²SCAN": 10.4, "HSE06": 9.7, "DD-PBE0": 9.6, "HISS": 8.2, "HSE06, relaxed": 9.6}, "range_in_decades": 2.1, "H's_rate_over_D's": 3.3}, "400 °C": {"prefactor_THz": 9.6, "log10_of_the_rate_per_second": {"r²SCAN": 10.7, "HSE06": 10.2, "DD-PBE0": 10.1, "HISS": 9.0, "HSE06, relaxed": 10.1}, "range_in_decades": 1.7, "H's_rate_over_D's": 2.5}}}, {"hop": "the proton moves to another O", "saddles_on_the_way": 3, "H_moves_Å": [1.82], "film's_change": {"furthest_move": "Sn by 1.76 Å", "move_over_0.5_Å": "2 Sn", "bonds_broken": "3 Sn–O", "bonds_made": "4 Sn–O"}, "saddle": {"its_unstable_mode_moves_most": "H", "hydrogen": [{"nearest_O_Å": 1.188, "next_O_Å": 1.26, "between_those_O_Å": 2.41, "nearest_O's_metals": "Sn at 2.02 Å (5 O), Sn at 2.07 Å (6 O)", "Bader_charge_e": 0.63}], "atoms_within_3.5_Å_of_the_moving_H_xyz": "H 0.00 0.00 0.00; O 0.13 -0.42 -1.10; O -0.46 0.64 0.98; Sn -2.21 1.10 -0.17; Sn 1.95 -0.18 -1.96; Sn -1.25 -1.74 -1.89; O 2.83 0.57 -0.36; O 1.89 -1.79 1.31; Sn -1.36 -0.25 2.63; O -0.65 -2.92 -0.39; O -1.22 2.42 -1.36; O -2.87 -0.25 1.19; O -2.80 -0.50 -1.48; O -1.26 -2.22 2.14; O 1.17 1.83 -2.54; Sn 0.36 -3.18 1.37", "imaginary_wavenumber_cm⁻¹": 812}, "end": {"hydrogen_is": "a hydroxyl", "hydrogen": [{"nearest_O_Å": 0.975, "next_O_Å": 2.04, "between_those_O_Å": 2.89, "nearest_O's_metals": "Sn at 2.09 Å (6 O), Sn at 2.25 Å (6 O)", "Bader_charge_e": 0.62}]}, "end_over_the_start_eV": {"r²SCAN": 0.51, "HSE06": 0.58, "DD-PBE0": 0.58, "HISS": 0.65, "HSE06, relaxed": 0.58}, "barrier_eV": {"r²SCAN": 0.9, "HSE06": 0.96, "DD-PBE0": 0.98, "HISS": 1.11, "HSE06, relaxed": 0.96}, "barrier's_range_across_methods": {"eV": 0.2, "percent_of_their_mean": 21}, "zero-point_change_eV": -0.14, "other_saddles_that_slow_it": [{"over_r²SCAN's_highest_eV": {"r²SCAN": -0.07, "HSE06": 0.02, "DD-PBE0": 0.01, "HISS": 0.04}, "imaginary_wavenumber_cm⁻¹": 61, "zero-point_change_eV": -0.05, "prefactor_THz": {"100 °C": 29.0, "250 °C": 24.0, "400 °C": 23.0}}, {"over_r²SCAN's_highest_eV": {"r²SCAN": -0.16, "HSE06": -0.05, "DD-PBE0": -0.04, "HISS": 0.01}, "imaginary_wavenumber_cm⁻¹": 122, "zero-point_change_eV": -0.04, "prefactor_THz": {"100 °C": 17.0, "250 °C": 15.0, "400 °C": 14.0}}], "rates": {"100 °C": {"prefactor_THz": 540.0, "log10_of_the_rate_per_second": {"r²SCAN": 2.0, "HSE06": 0.1, "DD-PBE0": 0.0, "HISS": -2.3, "HSE06, relaxed": 0.1}, "range_in_decades": 4.2, "H's_rate_over_D's": 1.7}, "250 °C": {"prefactor_THz": 190.0, "log10_of_the_rate_per_second": {"r²SCAN": 5.1, "HSE06": 3.8, "DD-PBE0": 3.7, "HISS": 2.1, "HSE06, relaxed": 3.8}, "range_in_decades": 3.0, "H's_rate_over_D's": 1.5}, "400 °C": {"prefactor_THz": 110.0, "log10_of_the_rate_per_second": {"r²SCAN": 6.8, "HSE06": 5.8, "DD-PBE0": 5.7, "HISS": 4.5, "HSE06, relaxed": 5.8}, "range_in_decades": 2.3, "H's_rate_over_D's": 1.4}}, "notes": ["Its rates, and H's over D's (in r²SCAN), count the other saddles given too, while the barrier and the prefactor beside them are those of r²SCAN's highest alone. A height over it is from single points at both saddles, as the search left them, with spin tested only at a narrow gap. Relaxed HSE06 takes HSE06's."]}, {"hop": "the proton moves to another O", "saddles_on_the_way": 1, "H_moves_Å": [1.71], "film's_change": {"furthest_move": "O by 0.46 Å", "bonds_broken": "1 Sn–O", "bonds_made": "1 Sn–O"}, "saddle": {"its_unstable_mode_moves_most": "H", "hydrogen": [{"nearest_O_Å": 1.301, "next_O_Å": 1.32, "between_those_O_Å": 2.62, "nearest_O's_metals": "Sn at 2.09 Å (5 O), Sn at 2.16 Å (6 O)", "Bader_charge_e": 0.63}], "atoms_within_3.5_Å_of_the_moving_H_xyz": "H 0.00 0.00 0.00; O -1.28 -0.22 -0.07; O 1.31 0.14 0.11; O -0.11 1.88 -2.00; Sn 2.20 -0.78 -1.47; Sn -2.51 1.08 1.01; O -1.25 0.80 2.56; O 1.55 -2.59 -0.70; O 0.90 -0.70 -2.90; Sn -2.41 -1.84 -0.93; O 0.71 -2.13 2.27; O -2.35 2.38 -0.48; Sn -1.93 1.47 -2.48; Sn 3.15 1.45 0.25", "imaginary_wavenumber_cm⁻¹": 1556}, "end": {"hydrogen_is": "a hydroxyl", "hydrogen": [{"nearest_O_Å": 0.993, "next_O_Å": 1.91, "between_those_O_Å": 2.83, "nearest_O's_metals": "Sn at 2.08 Å (6 O), Sn at 2.16 Å (6 O)", "Bader_charge_e": 0.63}]}, "end_over_the_start_eV": {"r²SCAN": -0.17, "HSE06": -0.18, "DD-PBE0": -0.19, "HISS": -0.19, "HSE06, relaxed": -0.18}, "barrier_eV": {"r²SCAN": 0.93, "HSE06": 1.02, "DD-PBE0": 1.04, "HISS": 1.22, "HSE06, relaxed": 1.02}, "barrier's_range_across_methods": {"eV": 0.28, "percent_of_their_mean": 27}, "zero-point_change_eV": -0.16, "rates": {"100 °C": {"prefactor_THz": 17000.0, "log10_of_the_rate_per_second": {"r²SCAN": 3.6, "HSE06": 2.5, "DD-PBE0": 2.2, "HISS": -0.2, "HSE06, relaxed": 2.5}, "range_in_decades": 3.8, "H's_rate_over_D's": 22.0}, "250 °C": {"prefactor_THz": 930.0, "log10_of_the_rate_per_second": {"r²SCAN": 6.0, "HSE06": 5.1, "DD-PBE0": 4.9, "HISS": 3.3, "HSE06, relaxed": 5.2}, "range_in_decades": 2.7, "H's_rate_over_D's": 4.7}, "400 °C": {"prefactor_THz": 320.0, "log10_of_the_rate_per_second": {"r²SCAN": 7.5, "HSE06": 6.9, "DD-PBE0": 6.7, "HISS": 5.4, "HSE06, relaxed": 6.9}, "range_in_decades": 2.1, "H's_rate_over_D's": 3.1}}}]}, {"charge": "−1", "start": {"hydrogen_is": "H on metal", "hydrogen": [{"nearest_O_Å": 2.211, "its_metals": "Sn at 1.72 Å (4 O), Sn at 2.00 Å (6 O)", "Bader_charge_e": -0.41}]}, "search": "22 relaxations at neighbouring places, 11 NEBs and 22 saddles", "ionising": "It can give electrons to the conduction band, as it becomes a hydroxyl. In r²SCAN the lowest such way found has its top 0.44 eV over the start. That is only an upper bound, and has no rate, since the band lies well over its true edge at this k-point.", "hops": "None with a converged saddle and its electrons trapped all the way was found within about 2.5 eV, which doesn't show that there is none."}], "note_on_the_runs": "A run of rough relaxations has up to four, with the time of all and the steps of the longest.", "run_times": ["rough r²SCAN relaxations of a search, in our DFT code, 10 runs (157 atoms): 189 to 2,357 s each on 4 vCPUs (AMD EPYC, Intel Xeon).", "rough r²SCAN bands, with their saddles and descents, in our DFT code, 43 runs (157 atoms): 327 to 6,990 s each on 4 vCPUs (AMD EPYC, Intel Xeon).", "r²SCAN saddle search and single point, in our DFT code, 4 runs (157 atoms): 187 to 309 s each on 8 vCPUs (AMD EPYC).", "single points in HSE06, DD-PBE0, HISS, with the search for lower states, in our DFT code, 6 runs (157 atoms): 36 to 59 s each on one H100.", "HSE06 saddle search and single point, in our DFT code, 3 runs (157 atoms): 26 to 33 s each on one H100.", "r²SCAN relaxation and single point, in our DFT code, 3 runs (157 atoms): 153 to 214 s each on 8 vCPUs (AMD EPYC, Intel Xeon).", "HSE06 relaxation and single point, in our DFT code, 3 runs (157 atoms): 26 to 28 s each on one H100.", "the whole cell's rough r²SCAN force constants, by finite differences, in our DFT code, 6 runs (157 atoms): 147 to 182 s each on one H100.", "single points in r²SCAN, HSE06, DD-PBE0, HISS, with the search for lower states, in our DFT code, 3 runs (157 atoms): 39 to 47 s each on one H100."]}